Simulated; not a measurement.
{"formula": "Co2Al2Ge", "space_group": "P-3m1", "property": "relaxed structure and formation energy", "method": {"name": "r²SCAN", "program": "dft", "known_error": "On alloys and other crystals with few anions or none in our tests, it missed measured formation enthalpies by 0.05 eV per atom and volumes by 1.5% on average. Its competing phases and elements may have used one too. Put on one zero, their energies agreed within 0.13 meV per atom in nine of ten, but about one magnetic run in fifty ended in another state."}, "notes": ["A learned potential took the relaxation's first steps, and DFT finished it. No distortion of lower symmetry was looked for, except any that an order of spins or orbitals brings, so the crystal may be unstable against one.", "The hull is built from a list of measured and predicted phases of these elements, in the same method. Most of those were relaxed by a learned potential and then loosely by DFT, which in a few left the potential's cell as it was.", "In our tests the cohesive energies of 22 transition metals missed by 0.4 eV per atom on average, and a compound carries its elements' errors in proportion.", "The states at the Fermi level are averaged over about 0.1 eV.", "The formation energy is relative to ferromagnetic fcc Co (lower in r²SCAN than its usual form), fcc Al and diamond Ge.", "Our list of phases has no other structure of this formula, so none was compared.", "r²SCAN puts the magnetic metals Cr, Fe and Co too low in energy beside many of their compounds, so one that has been made can seem unstable, most of all where that element is among its competing phases. In our tests, the formation energies of CoSb, Co₂P, Zr₂Co, HfCo₂, FeGe, FeSi and Cr₃Si lay about 0.1 to 0.2 eV per atom above measured ones, but those of Pt's alloys with Cr or Fe (CrPt₃, FePt, FePt₃ and Fe₃Pt) lay about as far below."], "values": {"formation_energy_eV_per_atom": -0.308, "energy_above_hull_meV_per_atom": 122, "cohesive_energy_eV_per_atom": 4.41, "band_gap_eV": 0.0, "states_at_fermi_level_per_eV_per_atom": 0.59, "unenhanced_sommerfeld_coefficient_mJ_per_K2_per_mol_of_atoms": 1.39, "density_g_per_cm3": 6.14, "volume_Å3_per_atom": 13.22, "magnetic_order": "none", "dimensions_of_bonding": 3, "is_polar": false, "nearest_neighbours_Å": {"Co–Ge": 2.38, "Co–Al": 2.45}, "neighbours": {"Co": "3 Ge at 2.38 Å, 5 Al (2 at 2.45 and 3 at 2.52 Å) and 3 Co at 2.67 Å", "Al": "5 Co (2 at 2.45 and 3 at 2.52 Å), 3 Al at 2.66 Å and 3 Ge at 2.88 Å", "Ge": "6 Co at 2.38 Å and 6 Al at 2.88 Å"}, "shortest_distances_of_other_pairs_Å": {"Ge–Ge": 3.94}, "lowest_mixture_of_other_formulas": [{"formula": "CoAl", "space_group": "Pm-3m", "share_of_atoms": 0.8, "formation_energy_eV_per_atom": -0.537, "structure_is_from": "the Materials Project"}, {"formula": "Ge", "share_of_atoms": 0.2}], "energy_above_that_mixture_meV_per_atom": 122}, "structure": {"cell": {"a": 3.944, "c": 4.907}, "sites": [["Co", "2d", "1/3", "2/3", 0.1412], ["Al", "2d", "1/3", "2/3", 0.6409], ["Ge", "1a", 0, 0, 0]], "relaxed_in": "r²SCAN", "before_relaxation": {"source": "a calculated one from the Alexandria database", "space_group": "P-3m1", "cell": {"a": 3.987, "c": 4.937}, "sites": [["Co", "2d", "1/3", "2/3", 0.1418], ["Al", "2d", "1/3", "2/3", 0.64], ["Ge", "1a", 0, 0, 0]]}}, "notes_on_the_results": {"notes": ["No lower state came from starting with parallel or opposed spins. The first, coarse run had moments, which died in the relaxation."]}, "run_times": {"relaxation_and_ground_state": ["The learned potential PET-OMat, first guess at the structure, which DFT may not use (5 atoms): 8 s on 4 vCPUs (AMD EPYC).", "r²SCAN single point, 12 runs: from 6 s (5 atoms, 525 k-points, light settings) to 12 s (5 atoms, 1,690 k-points) on 4 vCPUs (AMD EPYC), summing to 1.8 min.", "r²SCAN single point, 2 runs (10 atoms, spin-polarised, light settings): 8 s (432 k-points) and 8 s (350 k-points) on 16 vCPUs (AMD EPYC).", "r²SCAN relaxation, 2 runs (5 atoms, 800 k-points, spin-polarised): 9 s (6 steps) and 11 s (5 steps) on 16 vCPUs (AMD EPYC).", "r²SCAN single point with band energies (5 atoms, 800 k-points, bands at 394 k-points): 13 s on 4 vCPUs (AMD EPYC).", "Together these used 18 vCPU-minutes."]}}